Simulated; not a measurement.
{"formula": "NbPd4Au", "space_group": "C2/m", "property": "orbital make-up of the electronic states", "method": {"name": "r²SCAN, with Löwdin's projections of the states", "program": "our DFT code", "known_error": "In our tests on 61 crystals, our DFT code and VASP agreed within 0.05 eV on a centre and 1 point on a share nine times in ten, but another choice of orbitals often changes a share by 10 to 60% of itself, and typically moves a centre by 0.1 eV, or by 0.3 for an early metal's d and 0.7 for a metal's p."}, "notes": ["Our DFT code projects the states on free atoms' orbitals, made orthogonal by Löwdin's method, and our own script averages over energy, so counts and shares are approximate.", "A shell's centre is the mean energy of the middle 80% of its filled states, over all its element's atoms, and its marks are the means around their 10% and 90% points. Its count includes its share of the bonds, so a formally empty shell has one too.", "Energies are from the Fermi level, and states are counted down to −12 eV, or −17 for Nb 4d. A shell may have gaps between its marks, so its centre is a mean and needn't be a level. Weight in a distant band can pull a mark far out, and the centre too.", "Densities of states are of both spins, and are converged to about 5%, except beside narrow peaks and in dips. Those at the Fermi level are averaged over about 0.1 eV, so beside a steep edge they take in its tail.", "The rest of the states lies in shells that aren't named, such as most elements' outer s, or in no orbital, as between the atoms. Most metals' empty p shells aren't projected on, so their neighbours' counts and shares take in part of that weight.", "These states are calculated without spin–orbit coupling, which would split Au 5d."], "values": {"filled_shells": {"Nb 4d": {"electrons_per_atom": 4.0, "centre_eV": -2.91, "lower_mark_eV": -5.7, "upper_mark_eV": -0.3}, "Pd 4d": {"electrons_per_atom": 9.3, "centre_eV": -3.03, "lower_mark_eV": -5.2, "upper_mark_eV": -1.2}, "Au 5d": {"electrons_per_atom": 9.6, "centre_eV": -4.83, "lower_mark_eV": -6.0, "upper_mark_eV": -2.0}}, "states_at_the_fermi_level_per_eV_per_atom": 0.77, "mean_states_per_eV_per_atom_in_ranges_from_the_fermi_level": {"−1.5 to 0 eV": 0.98, "−0.3 to 0 eV": 0.71, "0 to 0.3 eV": 0.85, "0 to 1.5 eV": 0.64}, "shares_at_the_fermi_level_percent": {"Nb 4d": 41, "Pd 4d": 34, "Au 5d": 5, "the rest": 20}, "states_at_the_fermi_level_per_eV_per_atom_of_its_element": {"Nb 4d": 1.89, "Pd 4d": 0.4, "Au 5d": 0.25}}, "structure": {"cell": {"a": 4.863, "b": 8.391, "c": 4.832, "beta": 108.37}, "sites": [["Nb", "2a", 0, 0, 0], ["Pd", "4g", 0, 0.3333, 0], ["Pd", "4h", 0, 0.1636, 0.5], ["Au", "2d", 0, 0.5, 0.5]], "relaxed_in": "r²SCAN", "starting_structure": "a calculated one from the Alexandria database"}, "ground_state": {"method": "r²SCAN", "program": "our DFT code", "energy_above_hull_meV_per_atom": 83, "magnetic_order": "none"}, "notes_on_the_results": {"notes": ["Within 1.5 eV of the Fermi level the density of states, per eV and atom and averaged over about 0.1 eV, is highest (1.67) at −1.40 eV. Within 1.5 eV of the Fermi level it is lowest (0.37) at +0.65 eV."]}, "run_times": {"this_property": ["Our DFT code, r²SCAN single point with density of states (6 atoms, 648 k-points, 3,584-point k-mesh for the density of states): 24 s on 16 vCPUs (AMD EPYC)."]}}